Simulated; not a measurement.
{"formula": "Cu2GaAlSe4", "space_group": "I-42m", "property": "point defect", "of": {"defect": "interstitial H"}, "method": {"name": "HSE06 supercell at one k-point, with the atoms held where r²SCAN left them after a search in PBEsol, and corrected for its size", "program": "VASP 6.6.1, with our DFT code for the band gap and the permittivities, our DFT code for the step to the valence-band top, and pydefect 0.10.1 for the correction", "known_error": "Hydrogen's levels were 0.09 eV from measured ones on average in eight semiconductors. Any check of this hybrid's levels against measurement, here or in the notes, used r²SCAN's step from the supercell's highest filled level to the valence-band top. None was repeated with the hybrid's own step, which is used here. That step is calculated in our DFT code, and is taken to be the same in VASP."}, "notes": ["Charges from +1 to −1 were calculated, in a supercell of 48 atoms whose images lie 10.4 Å apart. There, at one mean-value k-point, away from Γ, VASP relaxed eleven defect structures with PBEsol, and then, with r²SCAN, the best at each charge that the defect held. A relaxation stops, often at its first step in the second functional, once it is predicted to gain under 4 meV more in the first or 8 meV in the second, and that gain is counted. One that runs out of steps may have up to 50 meV left. The size correction (after Kumagai and Oba) uses a static permittivity of 9.9 to 10.7 by axis.", "Only its likeliest places were calculated, so a lower one may have been missed. Only the nearest neighbours are listed, so longer bonds may be left out.", "The remaining notes are on the crystal's structure and ground state.", "r²SCAN puts Cu's and Ag's filled d levels too high, so such a compound's gap is typically 0.6 to 1.1 eV too narrow, and can close."], "values": {"host_band_gap_eV": 1.37, "stable_charges": [1, -1], "transition_levels": [{"charges": "+1/-1", "above_valence_band_eV": 0.77, "below_conduction_band_eV": 0.6}]}, "structure": {"cell": {"a": 5.542, "c": 11.294}, "sites": [["Cu", "4d", 0, 0.5, 0.25], ["Ga", "2a", 0, 0, 0], ["Al", "2b", 0, 0, 0.5], ["Se", "8i", 0.2481, 0.2481, 0.3728]], "relaxed_in": "r²SCAN", "starting_structure": "a calculated one from the Alexandria database"}, "ground_state": {"method": "r²SCAN", "program": "our DFT code", "energy_above_hull_meV_per_atom": 13, "magnetic_order": "none"}, "notes_on_the_results": {"notes": ["VASP then ran HSE06 on three of the defect's structures and on the perfect cell, with the atoms held. Those are the states that were stable in r²SCAN or might become so, and the hybrid hasn't tested any other charge. The valence-band top is the perfect cell's highest level, moved by HSE06's own step from its k-point to the true top, and the gap of 1.4 eV is HSE06's by our DFT code. The step from the perfect cell's highest filled level to the valence-band top is 0.32 eV, by two HSE06 runs in our DFT code on r²SCAN's structures: the perfect supercell at its one k-point, and the crystal's own cell on a k-mesh. Having only one k-point shifts that level, usually downwards through the exact exchange, and counting the step from it cancels that error.", "As the Fermi level rises through the gap, the defect's charge goes from +1 to −1. (+1/−1) lies 0.77 eV above the valence-band top and 0.60 eV below the conduction-band bottom. It takes more than one electron at once (negative U), and there the charge 0 lies 0.58 eV higher by a hydrogen-like estimate.", "Counting from the valence-band top, the study from r²SCAN's energies, in the same gap, has (+1/−1) at 0.77 eV.", "At a charge of +1, it has 1 Se at 1.55 Å and 1 Cu at 1.79 Å. At a charge of −1, it has 1 Al at 1.73 Å and 1 Ga at 1.75 Å.", "The remaining notes are on the crystal's structure and ground state.", "Another structure of this formula, one from the Materials Project in space group I-4, lies 12 meV per atom below the crystal."]}, "run_times": {"this_property": ["Our DFT code, r²SCAN single point (8 atoms, 75 k-points): 7 s on 4 vCPUs (AMD EPYC).", "Our DFT code, HSE06 single point with band energies (8 atoms, 5×5×5 k-mesh, bands at 1 k-point): 75 s on 16 vCPUs (AMD EPYC).", "Our DFT code, r²SCAN single point with band energies (8 atoms, 147 k-points, bands at 4 k-points): 8 s on 4 vCPUs (AMD EPYC).", "Our DFT code, r²SCAN DFPT Γ-point phonons, permittivity and Born charges with their ground state (8 atoms, 245 k-points, further k-points of its own for the field's response): 2.5 min on 16 vCPUs (Intel Xeon).", "pydefect, finite-size charge corrections, 17 runs: 2 s each on 4 vCPUs, summing to 34 s.", "Our DFT code, HSE06 single point of the perfect supercell for the step to the valence-band top (48 atoms, 1 k-point): 23 s on 16 vCPUs (Intel Xeon).", "Our DFT code, HSE06 single point with band edges for the step to the valence-band top (8 atoms, 125 k-points): 22 s on 16 vCPUs (Intel Xeon).", "Its runs, timed or not, include those on the perfect crystal, and the semilocal search for the defect's structures."]}}